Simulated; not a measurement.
{"material": "amorphous SiO₂/largely crystalline HfO₂ with an oxide layer of 75% Ta and 25% Sn", "family": "dipole layers between amorphous silica and largely crystalline hafnia", "design": {"dopant": "Ta", "codopant": "Sn", "share": 25}, "added_cations_1e14_per_cm2": {"Sn": 1.81, "Ta": 5.44}, "method": "Learned potentials made this structure. NEP89 quenched the two films, and PET-MAD relaxed them, and then, with every mass set to 25 u, melted the middle of the stack at 5000 K, held it at 3200 K for 4.5 ps, cooled it to 1400 K in 9 ps and then to 100 K, and relaxed it. r²SCAN at 500 eV (PAW, Γ point, dipole correction) then relaxed it for up to 12 steps, towards 0.12 eV/Å. Atoms tagged 0 stayed where the potentials put them, and those tagged 2 moved as one body. The undoped stacks' and crystalline oxides' values were calculated beforehand in the DFT code, with the same PAW files. A threshold shift is the vacuum step of a blank, which is the same stack with a layer of HfO₂, less this stack's.", "check_against_measurements": "This method missed its check: for six elements, differences between mean shifts were 0.32 V off, where 0.25 was allowed and predicting no change gives 0.44. That supports a large change's direction, and not its size. The other quantities are unchecked. No measured shift was compared for Sn.", "limits": "There is no silicon channel, gate metal or fixed charge, and the layer was put at the interface by hand. The potentials have no explicit long-range electrostatics. PET-MAD's energies favour large dipoles more than r²SCAN's do, so it probably exaggerates differences between layers. The slab's free faces can set its gap. The melt's height is fixed by an assumed volume for each oxide, which the added thickness mostly repeats.", "note": "This is one small glass. Its step scatters from glass to glass by 0.6 to 1.2 V, depending on the layer, so only the mean of many is a prediction. A state's shares are as the DFT code divides it among the atoms, and another division would give other shares.", "zero_of_the_shifts": "The blank only adds HfO₂ to HfO₂, which should shift nothing, yet its vacuum step lies 0.26 ± 0.05 V from that of the stack with no layer, for an unknown cause. So the zero of these shifts is unsure by about that much, and those from the blank were mostly more negative than the measured ones. This layer's mean shift is negative from the blank and positive from the stack with no layer, so the calculation doesn't show which way it moves a threshold.", "threshold_shift_of_all_cells_V": {"mean": -0.155, "standard_error": 0.073, "cells": 118, "mean_from_the_stack_with_no_layer": 0.145}, "r2SCAN": {"vacuum_step_hafnia_less_silica_eV": -1.563, "slab_gap_eV": 3.15, "highest_filled_state_shares": {"O": 0.94, "Si": 0.0, "Hf": 0.06, "Sn": 0.0, "Ta": 0.0}, "lowest_empty_state_shares": {"O": 0.5, "Si": 0.01, "Hf": 0.05, "Sn": 0.38, "Ta": 0.07}, "threshold_shift_V": 0.135, "largest_force_left_eV_per_angstrom": 0.093, "dopants": {"Sn": {"effective_coordination_number": 3.94, "oxygen_bond_angstrom": 1.954, "share_of_its_oxygens_on_Si": 0.5, "share_of_its_oxygens_on_Hf": 0.38}, "Ta": {"effective_coordination_number": 4.68, "oxygen_bond_angstrom": 1.921, "share_of_its_oxygens_on_Si": 0.28, "share_of_its_oxygens_on_Hf": 0.56}}, "Si_O_Si_bridges": 41, "oxygens_on_one_Si": 14, "O_O_bonds": 0}, "structure_from_the_learned_potentials": {"cell_angstrom": [10.5, 10.5, 30.0], "elements": "O Si Si Si O O O Si O O O Si Si O Si O Si Si Si O Si O O Si O O O Si Si O O O O O Si O O Si O O Si O O O O Si O O Si O O O O Si O Si O O O Si Si O O Si O O O O O O O O O O O O O O O Hf O O O Hf O O O Hf O O Hf O Hf O O O O Hf O O O Hf O O Hf O O Hf Hf Hf O O O Hf O Hf O O O O O Hf Hf Hf Hf O O O Hf Hf O O Hf O O O Hf Hf Hf O Hf O O O O Sn O O Ta O O Ta O Ta O Ta O Sn O Ta O O O O O Ta O O O O O", "tags": "001111000001101110010001101001100011101001111100110101001111100011011110122121111112121212212111211222211221211221212212121221111222122211212221111111111111111111111111111", "positions_angstrom": [[3.377, 3.662, 6.068], [4.443, 4.417, 7.052], [7.074, 6.504, 9.275], [4.748, 0.65, 13.2], [0.678, 0.11, 16.769], [1.113, 5.942, 11.897], [4.053, 10.207, 8.516], [3.452, 9.07, 7.514], [10.32, 10.194, 5.881], [0.429, 7.787, 7.165], [9.6, 4.135, 7.379], [2.532, 5.248, 12.329], [4.814, 9.966, 10.073], [0.727, 4.237, 5.424], [6.447, 4.337, 11.375], [4.376, 0.022, 11.685], [0.68, 7.474, 11.526], [1.226, 7.245, 8.513], [0.24, 4.218, 8.498], [7.155, 7.768, 12.821], [5.361, 7.169, 6.996], [0.87, 9.965, 8.336], [9.397, 2.346, 5.39], [8.24, 8.141, 11.654], [0.657, 1.076, 10.298], [4.699, 8.564, 6.609], [8.304, 1.747, 10.753], [9.644, 3.925, 5.792], [10.428, 0.563, 9.011], [4.588, 8.406, 10.506], [8.999, 10.304, 9.294], [4.219, 6.012, 6.929], [7.773, 5.666, 8.024], [6.551, 6.678, 6.004], [1.377, 2.072, 11.338], [2.017, 1.371, 12.6], [9.965, 3.724, 9.776], [0.819, 9.331, 6.836], [5.385, 3.299, 10.673], [2.749, 7.837, 8.351], [1.814, 3.294, 6.271], [8.009, 7.485, 10.174], [4.574, 8.507, 13.875], [1.752, 8.536, 12.128], [3.446, 6.339, 13.062], [8.615, 5.621, 19.613], [6.019, 4.172, 6.659], [0.948, 5.666, 8.609], [7.876, 0.237, 10.36], [6.32, 0.064, 9.857], [9.992, 1.498, 7.758], [3.604, 0.771, 14.375], [1.41, 1.772, 5.86], [3.876, 3.69, 10.141], [2.364, 9.515, 6.385], [7.235, 5.285, 6.514], [0.715, 8.225, 18.714], [2.636, 2.668, 10.456], [0.623, 7.74, 9.932], [9.21, 3.069, 11.045], [5.707, 3.316, 13.941], [4.112, 3.984, 8.576], [5.928, 7.349, 8.524], [10.37, 1.303, 6.176], [6.335, 5.613, 10.401], [6.103, 0.019, 13.918], [1.483, 3.366, 7.868], [9.712, 7.731, 12.151], [8.073, 9.752, 11.62], [8.05, 4.069, 11.52], [3.352, 4.999, 10.933], [8.346, 4.826, 5.398], [5.589, 4.245, 17.648], [3.402, 5.405, 22.792], [10.401, 0.154, 22.789], [8.653, 1.862, 20.85], [6.901, 7.933, 22.602], [1.088, 3.332, 18.594], [4.552, 3.695, 15.015], [3.372, 8.305, 20.494], [1.218, 5.849, 17.468], [1.669, 1.557, 20.968], [1.775, 4.075, 20.895], [10.402, 3.931, 24.178], [5.107, 9.406, 20.637], [8.65, 2.638, 24.549], [3.396, 4.382, 18.8], [1.651, 1.268, 23.071], [7.033, 6.968, 15.49], [5.15, 7.89, 24.557], [3.402, 3.93, 24.174], [6.412, 7.065, 18.781], [5.153, 1.267, 23.072], [2.458, 2.932, 16.306], [1.541, 6.848, 20.868], [9.761, 3.751, 16.372], [3.4, 2.679, 22.588], [7.448, 8.001, 17.224], [5.053, 4.001, 20.707], [1.655, 5.078, 24.608], [3.401, 0.152, 22.786], [8.651, 6.523, 23.089], [1.651, 2.637, 24.542], [7.321, 4.647, 19.769], [0.154, 2.709, 20.358], [8.652, 10.334, 24.605], [10.402, 5.407, 22.796], [6.782, 8.283, 20.434], [10.4, 9.187, 24.184], [0.472, 2.224, 17.0], [3.469, 6.825, 18.986], [5.151, 2.636, 24.544], [10.394, 2.683, 22.59], [5.212, 5.445, 19.357], [5.152, 5.077, 24.607], [0.134, 8.529, 20.622], [10.392, 7.934, 22.603], [8.649, 7.891, 24.564], [8.381, 1.194, 16.87], [6.9, 2.681, 22.589], [9.868, 7.472, 15.921], [8.651, 1.27, 23.074], [6.759, 2.796, 20.558], [5.154, 6.519, 23.085], [6.903, 3.93, 24.177], [8.754, 9.447, 20.432], [5.2, 6.822, 20.976], [0.699, 1.902, 14.891], [5.044, 0.366, 18.98], [3.402, 9.186, 24.181], [6.903, 5.406, 22.794], [1.653, 10.333, 24.602], [8.47, 0.38, 18.9], [5.15, 10.332, 24.603], [1.649, 7.891, 24.556], [8.653, 5.079, 24.61], [1.625, 5.354, 19.348], [3.315, 2.773, 20.423], [6.902, 9.185, 24.183], [1.789, 9.452, 20.862], [1.652, 6.52, 23.086], [6.902, 0.152, 22.789], [3.399, 7.93, 22.6], [8.54, 6.817, 20.746], [5.538, 0.817, 16.878], [3.648, 8.102, 12.219], [3.684, 9.27, 18.545], [6.043, 4.549, 12.946], [6.358, 8.375, 14.435], [10.184, 1.38, 18.817], [5.282, 8.398, 16.46], [0.377, 8.83, 16.984], [6.802, 1.547, 19.036], [6.939, 0.921, 15.758], [2.317, 3.951, 13.286], [3.955, 4.18, 16.795], [9.977, 4.8, 19.839], [9.991, 5.625, 16.655], [7.475, 9.486, 15.607], [3.676, 7.856, 17.204], [3.783, 5.99, 16.51], [6.782, 9.491, 18.662], [5.115, 1.499, 20.932], [2.179, 8.358, 16.264], [5.075, 2.212, 12.935], [2.345, 2.274, 14.294], [9.054, 9.204, 17.706], [3.629, 1.671, 18.804], [6.893, 2.586, 14.771], [8.673, 6.284, 18.078], [0.038, 2.853, 11.956]]}, "structure_after_r2SCAN": {"cell_angstrom": [10.5, 10.5, 30.0], "elements": "O Si Si Si O O O Si O O O Si Si O Si O Si Si Si O Si O O Si O O O Si Si O O O O O Si O O Si O O Si O O O O Si O O Si O O O O Si O Si O O O Si Si O O Si O O O O O O O O O O O O O O O Hf O O O Hf O O O Hf O O Hf O Hf O O O O Hf O O O Hf O O Hf O O Hf Hf Hf O O O Hf O Hf O O O O O Hf Hf Hf Hf O O O Hf Hf O O Hf O O O Hf Hf Hf O Hf O O O O Sn O O Ta O O Ta O Ta O Ta O Sn O Ta O O O O O Ta O O O O O", "tags": "001111000001101110010001101001100011101001111100110101001111100011011110122121111112121212212111211222211221211221212212121221111222122211212221111111111111111111111111111", "positions_angstrom": [[3.377, 3.662, 6.068], [4.443, 4.417, 7.052], [7.102, 6.536, 9.252], [4.829, 0.706, 13.145], [0.951, 0.306, 16.698], [1.156, 6.01, 11.919], [4.053, 10.207, 8.516], [3.452, 9.07, 7.514], [10.32, 10.194, 5.881], [0.429, 7.787, 7.165], [9.6, 4.135, 7.379], [2.595, 5.338, 12.312], [4.839, 10.009, 10.045], [0.727, 4.237, 5.424], [6.456, 4.396, 11.344], [4.434, 0.13, 11.616], [0.716, 7.534, 11.521], [1.226, 7.245, 8.513], [0.24, 4.218, 8.498], [7.164, 7.771, 12.728], [5.361, 7.169, 6.996], [0.87, 9.965, 8.336], [9.397, 2.346, 5.39], [8.272, 8.167, 11.603], [0.676, 1.101, 10.284], [4.699, 8.564, 6.609], [8.31, 1.76, 10.738], [9.644, 3.925, 5.792], [10.428, 0.563, 9.011], [4.619, 8.456, 10.496], [9.012, 10.301, 9.29], [4.219, 6.012, 6.929], [7.773, 5.666, 8.024], [6.551, 6.678, 6.004], [1.38, 2.112, 11.327], [2.088, 1.428, 12.562], [9.966, 3.739, 9.782], [0.819, 9.331, 6.836], [5.383, 3.358, 10.664], [2.749, 7.837, 8.351], [1.814, 3.294, 6.271], [8.065, 7.519, 10.119], [4.676, 8.678, 13.787], [1.792, 8.606, 12.098], [3.497, 6.428, 13.066], [8.844, 5.906, 19.446], [6.019, 4.172, 6.659], [0.948, 5.666, 8.609], [7.883, 0.256, 10.334], [6.347, 0.083, 9.799], [9.992, 1.498, 7.758], [3.696, 0.798, 14.327], [1.41, 1.772, 5.86], [3.873, 3.762, 10.143], [2.364, 9.515, 6.385], [7.235, 5.285, 6.514], [0.961, 8.375, 18.556], [2.604, 2.778, 10.452], [0.631, 7.758, 9.926], [9.21, 3.08, 11.042], [5.804, 3.402, 13.876], [4.112, 3.984, 8.576], [5.928, 7.349, 8.524], [10.37, 1.303, 6.176], [6.368, 5.67, 10.388], [6.238, 0.127, 13.802], [1.483, 3.366, 7.868], [9.744, 7.789, 12.136], [8.087, 9.778, 11.595], [8.046, 4.076, 11.513], [3.393, 5.106, 10.904], [8.346, 4.826, 5.398], [5.782, 4.396, 17.57], [3.646, 5.743, 22.614], [10.645, 0.492, 22.611], [8.879, 2.18, 20.693], [7.144, 8.27, 22.424], [1.298, 3.601, 18.455], [4.714, 3.76, 15.002], [3.615, 8.611, 20.313], [1.446, 6.029, 17.259], [1.927, 1.872, 20.785], [2.002, 4.393, 20.73], [10.646, 4.269, 24.0], [5.349, 9.715, 20.455], [8.894, 2.975, 24.371], [3.587, 4.696, 18.702], [1.895, 1.606, 22.894], [7.271, 7.153, 15.389], [5.394, 8.228, 24.38], [3.646, 4.268, 23.997], [6.662, 7.323, 18.621], [5.397, 1.605, 22.894], [2.602, 3.086, 16.198], [1.788, 7.169, 20.722], [9.926, 3.966, 16.257], [3.644, 3.017, 22.411], [7.72, 8.217, 17.065], [5.296, 4.308, 20.557], [1.899, 5.416, 24.431], [3.645, 0.49, 22.608], [8.895, 6.861, 22.911], [1.894, 2.975, 24.365], [7.557, 4.929, 19.606], [0.381, 3.002, 20.2], [8.896, 10.672, 24.428], [10.646, 5.745, 22.618], [7.02, 8.581, 20.259], [10.644, 9.525, 24.007], [0.654, 2.442, 16.888], [3.684, 7.115, 18.83], [5.395, 2.974, 24.366], [10.638, 3.02, 22.413], [5.445, 5.726, 19.198], [5.396, 5.414, 24.43], [0.382, 8.83, 20.445], [10.636, 8.272, 22.425], [8.892, 8.229, 24.386], [8.651, 1.395, 16.686], [7.144, 3.018, 22.412], [10.074, 7.697, 15.762], [8.895, 1.608, 22.897], [6.993, 3.08, 20.371], [5.397, 6.857, 22.908], [7.147, 4.267, 23.999], [8.984, 9.735, 20.279], [5.432, 7.131, 20.797], [0.816, 2.048, 14.809], [5.286, 0.655, 18.784], [3.645, 9.524, 24.003], [7.147, 5.744, 22.616], [1.896, 10.67, 24.425], [8.703, 0.63, 18.726], [5.394, 10.67, 24.426], [1.892, 8.229, 24.378], [8.897, 5.416, 24.432], [1.81, 5.671, 19.194], [3.549, 3.093, 20.246], [7.145, 9.523, 24.006], [2.029, 9.768, 20.633], [1.895, 6.858, 22.908], [7.146, 0.49, 22.611], [3.643, 8.268, 22.423], [8.766, 7.112, 20.563], [5.814, 1.001, 16.69], [3.69, 8.174, 12.208], [3.94, 9.54, 18.341], [6.041, 4.661, 12.895], [6.488, 8.53, 14.344], [10.421, 1.616, 18.701], [5.512, 8.603, 16.282], [0.616, 9.032, 16.837], [7.053, 1.809, 18.857], [7.212, 1.078, 15.575], [2.427, 4.028, 13.242], [4.128, 4.332, 16.757], [10.206, 5.097, 19.699], [10.216, 5.839, 16.44], [7.73, 9.649, 15.415], [3.904, 8.066, 17.04], [4.062, 6.163, 16.429], [7.025, 9.752, 18.479], [5.35, 1.803, 20.747], [2.402, 8.526, 16.098], [5.108, 2.29, 12.922], [2.488, 2.352, 14.238], [9.315, 9.43, 17.574], [3.967, 2.069, 18.56], [7.1, 2.72, 14.563], [8.928, 6.522, 17.905], [0.033, 2.859, 11.962]]}, "run_times": ["melt and quench of 2 cells with the learned potential PET-MAD, 64 runs (171 atoms): 2,475 to 5,397 s each on 4 vCPUs (AMD EPYC, Intel Xeon).", "r²SCAN relaxation, 128 runs (171 atoms): 139 to 2,448 s each on 16 vCPUs (AMD EPYC, Intel Xeon).", "HSE06 single point, 4 runs (171 atoms): 484 to 1,053 s each on 16 vCPUs (AMD EPYC, Intel Xeon)."]}